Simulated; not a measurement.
{"formula": "EuPd2Si2", "space_group": "I4/mmm", "property": "the optical frequencies, with the atoms that move in each", "method": {"name": "lattice dynamics at Γ, starting from the crystal as relaxed in r²SCAN+D4", "program": "our DFT code", "run_in": "r²SCAN+D4", "as_run": ["Our DFT code calculated the vibrations at Γ from displacements in r²SCAN+D4, for the relaxed crystal, in its magnetic order."], "in_general": "The harmonic frequencies at the zone centre of the primitive cell are calculated in the ground state's own method and magnetic order, for a metal or an insulator. They leave out the longitudinal shift, anharmonicity and the rest of the zone, so they can't show that a crystal is stable. Against 15 or more crystals' measurements, r²SCAN's and HSE06's highest frequency was typically 2 or 3% off, more if soft. Our DFT code gives the force constants, or VASP the forces on displaced atoms, from which our own scripts take them. The scripts impose the crystal's symmetry and the acoustic sum rule, and find the modes."}, "notes": ["Our DFT code calculated the vibrations at Γ from displacements in r²SCAN+D4, for the relaxed crystal, in its magnetic order."], "values": {"lowest_optical_vibration_at_Γ_in_cm⁻¹": 113, "highest_vibration_at_Γ_without_the_longitudinal_shift_in_cm⁻¹": 364}, "structure": {"cell": {"a": 4.21, "c": 9.927}, "sites": [["Eu", "2a", 0, 0, 0], ["Pd", "4d", 0, 0.5, 0.25], ["Si", "4e", 0, 0, 0.379]], "relaxed_in": "r²SCAN+D4", "starting_structure": "a calculated one from the Materials Project"}, "notes_on_the_results": {"notes": ["Optical vibrations at Γ in cm⁻¹, each with the element that has the largest share of its kinetic energy: 113 (×2, 62% Eu), 117 (100% Pd), 118 (×2, 91% Pd), 136 (64% Eu), 267 (81% Si), 281 (×2, 86% Si), 296 (×2, 91% Si), 364 (100% Si).", "Each element's frequency in cm⁻¹, if one of its atoms moved in every primitive cell, all in step, with the other atoms held, as a root mean square over sites and directions: Eu 102, Pd 131 and Si 286. The root mean square of all the frequencies at Γ, with the three acoustic ones as zero, is 204 cm⁻¹."]}, "run_times": {"this_calculation": ["Our DFT code, r²SCAN+D4 finite-difference Γ-point phonons with their ground state (10 atoms, 486 k-points, spin-polarised): 3.9 min on 16 vCPUs (AMD EPYC)."]}}